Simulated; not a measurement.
{"title": "CH₃* + H* → CH₄(g), at two bonded surface atoms (Ga–CH₃ and N–H) on GaN(10-10), strained by −3.0% in its plane", "sort": "recombinative desorption", "process": "epitaxy on GaN from the vapour, or its doping, pretreatment or contamination", "equation": "CH₃* + H* → CH₄(g)", "surface": "GaN(10-10), strained by −3.0% in its plane: the unreconstructed m-plane. It is clean but for the reacting site. The site is two bonded surface atoms (Ga and N), of which the first bears CH₃ and the second H. In the equation, * marks a group on the surface.", "series": [{"series": "recombinative desorption, as the strain changes (reaction: CH₃* + H* → CH₄(g); crystal: GaN; face: (10-10); cover of the other sites: none; at two bonded surface atoms (Ga–CH₃ and N–H))", "what_changes": "the strain", "here": "strained by −3.0% in its plane"}, {"series": "recombinative desorption, as the reaction changes (crystal: GaN; face: (10-10); cover of the other sites: none; site: two bonded surface atoms; strain: strained by −3.0% in its plane)", "what_changes": "the reaction", "here": "CH₃* + H* → CH₄(g), at two bonded surface atoms (Ga–CH₃ and N–H)"}], "method": {"slab": "The slab has 6 atomic layers, and was built, before its strain, at the bulk's r²SCAN+rVV10 lattice constants. Its lowest two layers are held, as is the underside's ending of H. The top's reconstruction and cover were chosen, and weren't tested against others. For this record DFT relaxed all but the 48 held atoms of the slab's 117 (Ga₄₈CH₂₀N₄₈), in a periodic cell of 12.33 by 10.04 Å at 90° (1.24 nm²) that is 25 Å high.", "dft": "Plane-wave PAW DFT in our DFT code, with a cutoff of 510 eV (around which the plane waves fade out), a 2×2 mesh of k-points shifted from Γ by 0.5 and 0.5 of a step, Gaussian smearing of 0.02 eV and a dipole correction. Each gas is one molecule in a box, at the same cutoff. Structures were converged on r²SCAN+rVV10's own forces, to 0.03 eV/Å unless a doubt says otherwise, by our optimiser, in which a learned potential only chooses the next point. Each energy is then a single point with a search for lower electronic states, magnetic ones included. The values in HSE06-D3(BJ), rev-vdW-DF2, RPBE and ωB97M-V are such single points on r²SCAN+rVV10's structures, and not those methods' own minima or saddles. RPBE has no dispersion term, so can put a state that dispersion binds, as it does a large adsorbed molecule, far too high.", "search": "Paths were searched with the potential PET-MAD (PET-MAD-S 1.6, learned from r²SCAN without spin), with D3(BJ) added. From 1 choice of reacting atoms it relaxed 96 poses with the bonds half made, tried to climb from 2 of them to saddles, and drove the bonds from 10 other starts, and found 12 paths, repeats included. 2 of the lowest paths were then tried in DFT. The record gives one that runs downhill from the gas if there is one, and otherwise the lowest, preferring those without side reactions. Each saddle has a negative curvature in DFT, and was followed down on both sides. A lower path, or another reaction altogether, may exist.", "zero_point_terms": "They are harmonic, from the vibrations of 11 atoms at and around the reacting bonds, with all the others held. Each is for r²SCAN+rVV10's own states, and needn't suit a method whose value is between others.", "warnings": "The optimiser's points go through the program's interface for dynamics, which can warn of a trajectory's energy whenever the search jumps to an unrelated structure. A real change of electronic state at a given structure shows against its single point, and is then listed as a doubt."}, "known_errors": ["This sort of step missed our check against measurements. Against 6 measured barriers to the desorption of H₂ from Si, Ge and diamond, and of HCl and HBr from Ge, with zero-point terms added and the lowest of our mechanisms for each, r²SCAN+rVV10 was off by 0.33 eV on average (15% of their mean size), and too high in 4. On the same structures the error was 0.34 eV (15%) in HSE06-D3(BJ), 0.43 eV (19%) in rev-vdW-DF2, 0.49 eV (21%) in RPBE. Of 8 differences over 0.3 eV between those cases, r²SCAN+rVV10 had the right sign in 8, and was off by 0.63 eV (39%) on average. Most of the references rest on desorption peaks with an assumed prefactor, and are uncertain by about 15%. The largest misses, on diamond, are each for one mechanism. ", "In 94 random steps of this kind, a second search with two to four times the tries found a path more than 0.1 eV lower, or one with no barrier, in 6, where barriers averaged 1.0 eV. Six slower ones hadn't ended, and neither search can find a mechanism that wasn't among its routes.", "On our structures, mostly of non-metals, VASP's single points repeated 133 of r²SCAN+rVV10's barriers to 0.008 eV on average (1% of their mean size), and 159 reaction energies to 0.012 eV (1%). A finer k-mesh moved such values by under 0.01 eV on average (under 1%), and by 0.17 eV at most.", "Energies are electronic ones, extrapolated to no smearing, with no zero-point, thermal or entropy terms and no spin–orbit coupling. They hold for this slab and coverage, and the slab's size wasn't varied for this case."], "reacting_bonds": {"site_and_mechanism": "the two groups join and leave", "bonds_to_form": ["C114–H113"], "bonds_to_break": ["Ga2–C114", "N6–H113"]}, "outcome": "One saddle was found on the path.", "values": [{"quantity": "barrier", "definition": "The energy of the saddle less that of the surface before the step.", "eV": {"r²SCAN+rVV10": 2.47, "HSE06-D3(BJ)": 2.52, "rev-vdW-DF2": 2.41, "RPBE": 2.43, "ωB97M-V": 2.69}, "agreement": "The slab's 4 methods with dispersion span 0.28 eV, or 11% of r²SCAN+rVV10's value.", "zero_point_term_to_add_eV": {"r²SCAN+rVV10": -0.16}}, {"quantity": "reverse barrier", "definition": "The energy of the saddle less that of the path's end.", "eV": {"r²SCAN+rVV10": 1.0, "HSE06-D3(BJ)": 1.0, "rev-vdW-DF2": 1.04, "RPBE": 1.15, "ωB97M-V": 1.14}, "agreement": "The slab's 4 methods with dispersion span 0.14 eV, or 14% of r²SCAN+rVV10's value.", "zero_point_term_to_add_eV": {"r²SCAN+rVV10": -0.11}}, {"quantity": "reaction energy", "definition": "The energy of the products apart less that of the surface before the step. It's negative where the step releases energy. The surface after is the lowest of 2 relaxed forms.", "eV": {"r²SCAN+rVV10": 1.74, "HSE06-D3(BJ)": 1.83, "rev-vdW-DF2": 1.57, "RPBE": 1.15, "ωB97M-V": 1.85}, "agreement": "The slab's 4 methods with dispersion agree on the sign, and span 0.28 eV, or 16% of r²SCAN+rVV10's value. RPBE, without dispersion, has the same sign as r²SCAN+rVV10.", "zero_point_term_to_add_eV": {"r²SCAN+rVV10": -0.08}}, {"quantity": "reaction energy before anything leaves", "definition": "The energy of the path's end less that of the surface before the step.", "eV": {"r²SCAN+rVV10": 1.47, "HSE06-D3(BJ)": 1.52, "rev-vdW-DF2": 1.37, "RPBE": 1.28, "ωB97M-V": 1.55}, "agreement": "The slab's 4 methods with dispersion agree on the sign, and span 0.18 eV, or 12% of r²SCAN+rVV10's value. RPBE, without dispersion, has the same sign as r²SCAN+rVV10.", "zero_point_term_to_add_eV": {"r²SCAN+rVV10": -0.05}}, {"quantity": "desorption energy of what leaves", "definition": "The energy of the products apart less that of the path's end. It includes the surface's relaxation afterwards, and no barrier to it was searched for.", "eV": {"r²SCAN+rVV10": 0.28, "HSE06-D3(BJ)": 0.31, "rev-vdW-DF2": 0.19, "RPBE": -0.13, "ωB97M-V": 0.29}, "agreement": "The slab's 4 methods with dispersion agree on the sign, and span 0.12 eV, or 43% of r²SCAN+rVV10's value. RPBE, without dispersion, has the opposite sign to r²SCAN+rVV10.", "zero_point_term_to_add_eV": {"r²SCAN+rVV10": -0.03}}], "rate_constants": {"about": "log₁₀ of rates in s⁻¹ over one saddle at one site, by harmonic transition-state theory. Each takes its method's energies, and r²SCAN+rVV10's quantum vibrations of the atoms that the zero-point terms cover, with those under 50 cm⁻¹ raised to that. The spread is that of the methods with dispersion. It isn't the whole error, since tunnelling, other paths, anharmonic motion and the other atoms' entropy are left out. None is given where a barrier is too low for the theory, or from a molecule that the method binds by under 3kT. They haven't been checked against measurements, and aren't rates of growth or etching.", "tables": [{"of": "From the surface before the step over the saddle.", "rates": [{"celsius": 700, "log10_per_second": {"r²SCAN+rVV10": 1.0, "HSE06-D3(BJ)": 0.8, "rev-vdW-DF2": 1.4, "RPBE": 1.3, "ωB97M-V": -0.1}, "spread_in_decades": 1.5}, {"celsius": 900, "log10_per_second": {"r²SCAN+rVV10": 3.1, "HSE06-D3(BJ)": 2.9, "rev-vdW-DF2": 3.4, "RPBE": 3.3, "ωB97M-V": 2.2}, "spread_in_decades": 1.2}, {"celsius": 1100, "log10_per_second": {"r²SCAN+rVV10": 4.6, "HSE06-D3(BJ)": 4.4, "rev-vdW-DF2": 4.8, "RPBE": 4.8, "ωB97M-V": 3.8}, "spread_in_decades": 1.0}]}, {"of": "Backwards from the path's end over the saddle. The molecule can desorb instead, so this doesn't rank gases by how readily they react.", "rates": [{"celsius": 700, "log10_per_second": {"r²SCAN+rVV10": null, "HSE06-D3(BJ)": 6.7, "rev-vdW-DF2": null, "RPBE": null, "ωB97M-V": 6.0}}]}]}, "states": {"about": "All of these are r²SCAN+rVV10's, unless a key names another method. An atom's number is its place in the cell, and a bonded neighbour is any atom within about 1.3 times the sum of the covalent radii, which at a saddle can be a mere contact. Energies count from the surface before the step, with any arriving gas far away. An imaginary wavenumber is from DFT's curvature along a direction that the optimiser's model gave, so its size is a lower limit. Stiff vibrations are the harmonic ones above 1300 cm⁻¹, of the atoms around the reacting bonds alone. A slab's gap and edges are those of the whole thin slab at its k-points, surface states and underside included, so they aren't the material's own. Those points omit Γ, so they can overstate even the slab's gap, and serve only to compare states. Where a molecule has no bound empty level, its LUMO is a state of its box. The dipole is the whole cell's, and is positive where its positive end is on top.", "in_order": [{"state": "the surface before the step", "is": "a minimum", "energy_eV": 0.0, "lengths_Å": {"C114–H113": 3.08, "Ga2–C114": 1.95, "N6–H113": 1.02}, "stiff_vibrations_per_cm": [1443, 1452, 3024, 3103, 3107, 3470], "bonded_neighbours_Å": {"Ga2": "C114 1.95, N22 1.96, N23 1.96, N6 1.96", "N6": "H113 1.02, Ga26 1.91, Ga27 1.91, Ga2 1.96", "H113": "N6 1.02", "C114": "H115 1.09, H116 1.09, H117 1.09, Ga2 1.95"}, "bader_charges_e": {"Ga2": 1.57, "N6": -1.49, "H113": 0.36, "C114": -0.4}, "gap_eV": {"r²SCAN+rVV10": 2.73, "HSE06-D3(BJ)": 3.58}, "band_edges_from_the_vacuum_eV": {"r²SCAN+rVV10": {"highest_filled": -5.85, "lowest_empty": -3.12}, "HSE06-D3(BJ)": {"highest_filled": -6.3, "lowest_empty": -2.72}}, "dipole_e_Å": 0.19}, {"state": "the path's start", "is": "a minimum", "energy_eV": 0.01, "lengths_Å": {"C114–H113": 3.0, "Ga2–C114": 1.95, "N6–H113": 1.02}}, {"state": "the saddle", "is": "a saddle", "energy_eV": 2.47, "lengths_Å": {"C114–H113": 1.38, "Ga2–C114": 2.18, "N6–H113": 1.45}, "angles_deg": {"Ga2–C114–H113": 55, "N6–H113–C114": 157}, "imaginary_wavenumber_per_cm": 1537, "stiff_vibrations_per_cm": [1449, 1488, 1700, 2942, 3068, 3133], "bonded_neighbours_Å": {"Ga2": "H113 1.78, N22 1.88, N23 1.88, N6 1.90, C114 2.18", "N6": "Ga27 1.86, Ga26 1.86, Ga2 1.90", "H113": "C114 1.38, Ga2 1.78", "C114": "H117 1.09, H116 1.09, H115 1.10, H113 1.38, Ga2 2.18"}, "bader_charges_e": {"Ga2": 1.67, "N6": -1.63, "H113": 0.35, "C114": -0.48}, "gap_eV": {"r²SCAN+rVV10": 2.71, "HSE06-D3(BJ)": 3.56}, "dipole_e_Å": 0.27}, {"state": "the path's end", "is": "a minimum", "energy_eV": 1.47, "lengths_Å": {"C114–H113": 1.09, "Ga2–C114": 2.82, "N6–H113": 2.68}, "stiff_vibrations_per_cm": [1330, 1365, 1557, 1570, 2940, 3057, 3107, 3147], "bonded_neighbours_Å": {"Ga2": "N6 1.81, N23 1.88, N22 1.88", "N6": "Ga2 1.81, Ga27 1.87, Ga26 1.87", "H113": "C114 1.09", "C114": "H117 1.09, H116 1.09, H113 1.09, H115 1.10"}, "bader_charges_e": {"Ga2": 1.6, "N6": -1.6, "H113": 0.01, "C114": -0.08}, "gap_eV": {"r²SCAN+rVV10": 2.68, "HSE06-D3(BJ)": 3.53}, "dipole_e_Å": 0.27}, {"state": "the surface after the step", "is": "a minimum", "bonded_neighbours_Å": {"Ga2": "N6 1.80, N22 1.88, N23 1.88", "N6": "Ga2 1.80, Ga27 1.87, Ga26 1.87"}, "bader_charges_e": {"Ga2": 1.56, "N6": -1.58}, "gap_eV": {"r²SCAN+rVV10": 2.66, "HSE06-D3(BJ)": 3.51}, "band_edges_from_the_vacuum_eV": {"r²SCAN+rVV10": {"highest_filled": -5.97, "lowest_empty": -3.3}, "HSE06-D3(BJ)": {"highest_filled": -6.39, "lowest_empty": -2.88}}, "dipole_e_Å": 0.1}, {"state": "the leaving gas", "is": "a molecule of CH₄", "lengths_Å": {"C114–H113": 1.09}, "bonded_neighbours_Å": {"H113": "C114 1.09", "C114": "H117 1.09, H115 1.09, H113 1.09, H116 1.09"}, "bader_charges_e": {"H113": -0.01, "C114": 0.02}, "homo_lumo_gap_eV": {"r²SCAN+rVV10": 9.74, "HSE06-D3(BJ)": 10.18}}]}, "structures": {"about": "Positions in Å of the reacting groups and the atoms that hold them, with the vacuum along +z. The slab is periodic in its plane, so two bonded atoms may be printed a cell apart. The minima and saddles are r²SCAN+rVV10's.", "the path's start": "Ga2 4.62 2.43 14.21; N6 4.62 4.38 14.01; N22 3.12 1.89 13.08; N23 6.12 1.89 13.08; Ga26 3.05 4.95 13.11; Ga27 6.20 4.95 13.11; H113 4.62 4.76 14.96; C114 4.63 1.98 16.11; H115 4.64 0.91 16.26; H116 5.51 2.42 16.59; H117 3.74 2.41 16.60", "the saddle": "Ga2 4.62 2.52 13.92; N6 4.62 4.41 14.06; N22 3.08 1.86 13.06; N23 6.16 1.86 13.06; Ga26 3.08 4.97 13.17; Ga27 6.16 4.97 13.17; H113 4.62 3.65 15.30; C114 4.62 2.52 16.10; H115 4.63 1.43 15.94; H116 5.51 2.75 16.68; H117 3.72 2.74 16.67", "the path's end": "Ga2 4.62 2.63 13.85; N6 4.62 4.43 14.08; N22 3.09 1.86 13.07; N23 6.15 1.86 13.07; Ga26 3.08 4.97 13.17; Ga27 6.16 4.97 13.17; H113 4.62 2.86 16.26; C114 4.62 1.81 16.54; H115 4.62 1.09 15.71; H116 5.51 1.61 17.14; H117 3.72 1.61 17.13"}, "run_times": ["relaxations with the learned potential PET-MAD and D3(BJ) (117 atoms): 34 s on 8 vCPUs (AMD EPYC).", "search for the step's paths with the learned potential PET-MAD and D3(BJ) (117 atoms): 1,087 s on 16 vCPUs (AMD EPYC).", "r²SCAN+rVV10 relaxation in our DFT code, with the learned potential PET-MAD choosing the steps, 3 runs (112 to 117 atoms): 112 to 215 s each on 16 vCPUs (Intel Xeon, Intel Xeon 6975P-C).", "r²SCAN+rVV10 single point in our DFT code, with a search for lower electronic states, 7 runs (112 to 117 atoms): 126 to 283 s each on 16 vCPUs (AMD EPYC, Intel Xeon).", "r²SCAN+rVV10 search for saddles and their ends in our DFT code, with the learned potential PET-MAD choosing the steps (117 atoms): 2,158 s on 16 vCPUs (Intel Xeon).", "r²SCAN+rVV10 relaxation of a molecule in our DFT code, with the learned potential PET-MAD choosing the steps (5 atoms): 50 s on 8 vCPUs (Intel Xeon).", "r²SCAN+rVV10 single point of a molecule in our DFT code, with a search for lower electronic states (5 atoms): 52 s on 8 vCPUs (Intel Xeon).", "rev-vdW-DF2 single point of a molecule in our DFT code, with a search for lower electronic states (5 atoms): 23 s on 8 vCPUs (Intel Xeon).", "RPBE single point of a molecule in our DFT code, with a search for lower electronic states (5 atoms): 14 s on 8 vCPUs (Intel Xeon).", "HSE06-D3(BJ) single point of a molecule in our DFT code, with a search for lower electronic states (5 atoms): 26 s on 8 vCPUs (Intel Xeon).", "ωB97M-V single point of a molecule in our DFT code, with a search for lower electronic states (5 atoms): 74 s on 8 vCPUs (Intel Xeon).", "rev-vdW-DF2 single point in our DFT code, with a search for lower electronic states (117 atoms): 129 s on 16 vCPUs (Intel Xeon).", "RPBE single point in our DFT code, with a search for lower electronic states (117 atoms): 65 s on 16 vCPUs (AMD EPYC).", "HSE06-D3(BJ) single point in our DFT code, with a search for lower electronic states (117 atoms): 755 s on 16 vCPUs (AMD EPYC).", "ωB97M-V single point in our DFT code, with a search for lower electronic states (117 atoms): 3,236 s on 16 vCPUs (Intel Xeon).", "rev-vdW-DF2 single points on 3 structures in our DFT code, with a search for lower electronic states (117 atoms): 224 s on 16 vCPUs (AMD EPYC).", "RPBE single points on 3 structures in our DFT code, with a search for lower electronic states (117 atoms): 253 s on 16 vCPUs (AMD EPYC).", "HSE06-D3(BJ) single points on 3 structures in our DFT code, with a search for lower electronic states (117 atoms): 72 s on one H100.", "ωB97M-V single points on 3 structures in our DFT code, with a search for lower electronic states (117 atoms): 190 s on one H100.", "r²SCAN+rVV10 force constants by finite differences in our DFT code, 4 runs (112 to 117 atoms): 640 to 2,314 s each on 16 vCPUs (AMD EPYC, Intel Xeon).", "r²SCAN+rVV10 force constants by finite differences in our DFT code (5 atoms): 157 s on 8 vCPUs (Intel Xeon)."]}